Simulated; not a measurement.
{"formula": "Y7Pd2Zn", "space_group": "P4/mbm", "property": "magnetic moments under pressure", "method": {"name": "r²SCAN, from cells of slightly less and more volume with the shape and atoms relaxed, at 0 K", "program": "dft", "known_error": "In our tests of r²SCAN on three strongly magnetic metals, the net moment's fall with pressure was within 12% of the measured one in two of them, but three times too small in YFe₂, and in 29 crystals whose d ln m/d ln V was 1 or more, another meta-GGA found no magnetic order in half, and typically differed by a factor of two in the rest."}, "caution": "Some of these results are doubtful; see the notes after them.", "structure": {"cell": {"a": 12.046, "c": 3.709}, "sites": [["Y", "2c", 0, 0.5, 0.5], ["Y", "4g", 0.185, 0.685, 0], ["Y", "8j", 0.0554, 0.1992, 0.5], ["Pd", "4g", 0.3694, 0.8694, 0], ["Zn", "2a", 0, 0, 0]], "relaxed_in": "r²SCAN", "starting_structure": "a guess, made by putting other elements into another crystal's structure, and relaxing or resizing it with learned potentials"}, "values": {"log_moment_slope_with_log_volume": null, "hydrostatic_bulk_modulus_GPa": 56.7}, "ground_state": {"method": "r²SCAN", "program": "dft", "energy_above_hull_meV_per_atom": 6, "magnetic_order": "ferromagnetic", "kind_of_order_is_decided_in_this_method": false}, "notes_on_the_results": {"notes": ["With 2% less and more volume (steps of 0.02 in ln V), and the shape and atoms relaxed, in the same magnetic order, the pressure changes by +1.17 and −1.10 GPa, which is a bulk modulus of 56.7 GPa. Each 1% of volume changes a by 0.37% and c by 0.25%.", "The integral of the spin density's size, which is 0.14 μB per atom, changes by −4.82% when squeezed and by +2.43% when stretched. Those make no single slope, as where the spin state changes. The squeezed side alone gives a d ln m/d ln V of 2.41 and the stretched side 1.21, and neither counts as a result.", "Its elastic constants didn't settle whether the structure is mechanically stable, and these results are for it with its symmetry kept.", "The remaining notes are on the crystal's structure and ground state.", "The magnetic order is undecided, since the lowest states are too close to rank with confidence. DFT often gives a metal weak moments that the real one lacks, so this one's may not be real."]}, "run_times": {"this_property": ["r²SCAN relaxation in a fixed cell, 5 runs (20 atoms, 162 k-points, spin-polarised): from 67 s (1 step) to 2.8 min (3 steps) on 16 vCPUs (Intel Xeon), summing to 10 min."]}}